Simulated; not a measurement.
{"material": "amorphous PYO₄ on InGaAs₂", "family": "amorphous insulators on silicon, germanium and other cubic channels", "design": {"channel": "InGaAs2", "host": "P", "guest": "Y", "share": 0.5, "nitrogen": 0}, "what": "one periodic stack of amorphous PYO₄ and InGaAs₂(001), with two interfaces", "formula": "Ga24In24Y24As40O108P24", "method": "A stack is periodic, with two abrupt interfaces on InGaAs₂(001), and has no native oxide, interlayer, hydrogen or fixed charge. Both of the channel's faces end in Ga and In. The insulator has just enough extra anions to take the electrons of the faces' cut bonds. The channel is an unstrained, ordered cell of eight atoms, and not a random alloy. The insulator was melted and quenched between the faces by the learned potential PET-MAD, with every mass set to 25 u, under restraints that keep the channel whole, its back bonds free of anions, the anions apart and the film unpolarised. Then r²SCAN relaxed it for up to about eight steps at one k-point, with the channel's inner planes held, and lined up the two sides by the potentials at their atoms. The insulator's edges are medians over 6 cells of the glass alone, which PET-MAD quenched and r²SCAN relaxed. They are from PBE0 with 1/ε∞ of exact exchange, in one snapshot of PET-MAD's zero-point and 300 K vibrations. The channel's edges are HSE06's at r²SCAN's lattice, with the valence edge raised as spin–orbit coupling raises r²SCAN's. The code is our DFT code, but for the channel's lattice and spin–orbit shift and the glass's ε∞, which are VASP's.", "check_against_measurements": {"summary": "This method failed its check, against internal photoemission from one group on 12 channels and photoemission from seven groups on silicon. Between channels, a change in the insulator's conduction edge over the channel's valence edge was 0.68 eV off (root mean square), where 0.5 was allowed and predicting no change gives 0.70. A change of insulator was 0.69 eV off for electrons, against 0.64, and 0.87 for holes, against 0.92. Without silica, both were about twice as far off as predicting no change. Against internal photoemission, the conduction edges of insulators other than silica lay 0.5 eV too low on silicon, on average, and 0.5 eV too high on germanium. Barriers for holes were 0.7 eV too high on average, and Al₂O₃'s and HfO₂'s on silicon 0.9 to 2.3 eV too high. Nine of the alloy channels weren't compared, SiGe among them. The channel's gap, which the barrier for electrons subtracts, is unchecked, as are the density, the permittivity and the bonds.", "properties": {}}, "caveats": ["The potential feels no long-range field, and it sets where the ions near the interface end up, and so the interface's dipole. Melting eight pairs again in r²SCAN moved their mean barriers by up to 0.7 eV, and the standard errors leave that out.", "A stack has a gap if r²SCAN gives it over 0.3 eV at its one k-point. The others are averaged in, and the mean is unsound if they are the majority.", "By our own rule, a cell is partly crystallised if its cations' strongest Bragg peak is over half a perfect crystal's. Glassy ones have 0.15 to 0.4 of it, and some lie between.", "The hybrid's gaps of these glasses can miss those of real films by about 2 eV either way. Silica's is 9.9 eV against a measured 8.9 (Afanas'ev and Stesmans, 2000)."], "this_stack": {"electron_barrier_ev": 4.86, "hole_barrier_ev": 2.691, "r2scan_gap_at_one_k_point_ev": 1.474}, "mean_of_all_stacks": {"electron_barrier_ev": 4.321, "hole_barrier_ev": 3.231, "percent_with_a_gap": 100.0}, "partly_crystallised": false, "strongest_bragg_peak_of_the_cations": 0.159, "mean_atom_of_the_channel_faces": {"bonds_to_insulator_anions": 2.125, "bonds_to_insulator_cations": 0.0, "bonds_along_the_face": 0.0, "share_with_under_four_bonds": 0.062}, "largest_force_left_ev_angstrom": 0.136, "quench_ps": 13.8, "structure_from_learned_potential": {"lattice_angstrom": [[11.782, 0.0, 0.0], [0.0, 11.782, 0.0], [0.0, 0.0, 33.55]], "sites_fractional": [["Ga", 0.9798, 0.9963, 0.4333], ["In", 0.258, 0.2287, 0.4478], ["Ga", 0.98, 0.4444, 0.4271], ["In", 0.2673, 0.7607, 0.4431], ["Ga", 0.478, 0.9629, 0.4403], ["In", 0.7772, 0.2534, 0.4389], ["Ga", 0.5251, 0.5339, 0.4389], ["In", 0.7771, 0.76, 0.4376], ["As", 0.1288, 0.3482, 0.3933], ["As", 0.3854, 0.1163, 0.398], ["As", 0.1201, 0.8765, 0.3958], ["As", 0.3878, 0.6308, 0.3948], ["As", 0.6191, 0.3752, 0.4017], ["As", 0.8818, 0.1266, 0.3881], ["As", 0.6159, 0.8642, 0.396], ["As", 0.8951, 0.615, 0.3967], ["Ga", 0.0002, 0.2482, 0.3479], ["In", 0.2479, 0.0014, 0.3511], ["Ga", 0.0077, 0.7523, 0.3515], ["In", 0.2508, 0.4984, 0.3524], ["Ga", 0.4997, 0.2494, 0.3538], ["In", 0.742, 0.9947, 0.3508], ["Ga", 0.5008, 0.7499, 0.3502], ["In", 0.7475, 0.4979, 0.3522], ["As", 0.1151, 0.125, 0.3073], ["As", 0.385, 0.375, 0.3073], ["As", 0.1151, 0.625, 0.3073], ["As", 0.385, 0.875, 0.3073], ["As", 0.6151, 0.125, 0.3073], ["As", 0.885, 0.375, 0.3073], ["As", 0.6151, 0.625, 0.3073], ["As", 0.885, 0.875, 0.3073], ["Ga", 0.0, 0.0, 0.2634], ["In", 0.25, 0.25, 0.2634], ["Ga", 0.0, 0.5, 0.2634], ["In", 0.25, 0.75, 0.2634], ["Ga", 0.5, 0.0, 0.2634], ["In", 0.75, 0.25, 0.2634], ["Ga", 0.5, 0.5, 0.2634], ["In", 0.75, 0.75, 0.2634], ["As", 0.1151, 0.375, 0.2195], ["As", 0.385, 0.125, 0.2195], ["As", 0.1151, 0.875, 0.2195], ["As", 0.385, 0.625, 0.2195], ["As", 0.6151, 0.375, 0.2195], ["As", 0.885, 0.125, 0.2195], ["As", 0.6151, 0.875, 0.2195], ["As", 0.885, 0.625, 0.2195], ["Ga", 0.0, 0.25, 0.1756], ["In", 0.25, 0.0, 0.1756], ["Ga", 0.0, 0.75, 0.1756], ["In", 0.25, 0.5, 0.1756], ["Ga", 0.5, 0.25, 0.1756], ["In", 0.75, 0.0, 0.1756], ["Ga", 0.5, 0.75, 0.1756], ["In", 0.75, 0.5, 0.1756], ["As", 0.1151, 0.125, 0.1317], ["As", 0.385, 0.375, 0.1317], ["As", 0.1151, 0.625, 0.1317], ["As", 0.385, 0.875, 0.1317], ["As", 0.6151, 0.125, 0.1317], ["As", 0.885, 0.375, 0.1317], ["As", 0.6151, 0.625, 0.1317], ["As", 0.885, 0.875, 0.1317], ["Ga", 0.999, 0.0049, 0.086], ["In", 0.2527, 0.249, 0.0877], ["Ga", 0.0008, 0.5028, 0.09], ["In", 0.2506, 0.7491, 0.088], ["Ga", 0.5043, 0.0017, 0.0887], ["In", 0.7438, 0.2538, 0.0847], ["Ga", 0.509, 0.4955, 0.0886], ["In", 0.7563, 0.7438, 0.0901], ["As", 0.1173, 0.382, 0.0452], ["As", 0.3974, 0.1342, 0.0429], ["As", 0.1209, 0.8788, 0.0433], ["As", 0.3886, 0.6229, 0.046], ["As", 0.5976, 0.3685, 0.0409], ["As", 0.8816, 0.1232, 0.0379], ["As", 0.6282, 0.8785, 0.0493], ["As", 0.8931, 0.6255, 0.0458], ["Ga", 0.9834, 0.2783, 0.0024], ["In", 0.2615, 0.0062, 0.0028], ["Ga", 0.9949, 0.7623, 0.0024], ["In", 0.2676, 0.4854, 0.0006], ["Ga", 0.4374, 0.2136, 0.9747], ["In", 0.7732, 0.9558, 0.9963], ["Ga", 0.5122, 0.7536, 0.0093], ["In", 0.7571, 0.4858, 0.0103], ["O", 0.1961, 0.1735, 0.5006], ["O", 0.4718, 0.5568, 0.7202], ["O", 0.0632, 0.8845, 0.7822], ["O", 0.9401, 0.4266, 0.8513], ["O", 0.9888, 0.2281, 0.6936], ["P", 0.1451, 0.3007, 0.6119], ["O", 0.9804, 0.8737, 0.6604], ["O", 0.8705, 0.0548, 0.8139], ["O", 0.6635, 0.0051, 0.5322], ["O", 0.5962, 0.0517, 0.6646], ["O", 0.2775, 0.403, 0.4635], ["O", 0.7642, 0.7453, 0.5022], ["O", 0.4688, 0.1908, 0.7042], ["O", 0.8224, 0.718, 0.7772], ["O", 0.7951, 0.2888, 0.8213], ["O", 0.7999, 0.8509, 0.6994], ["Y", 0.4956, 0.5057, 0.5587], ["O", 0.6143, 0.6676, 0.9802], ["O", 0.4412, 0.98, 0.706], ["O", 0.5294, 0.3159, 0.5977], ["O", 0.7452, 0.1366, 0.603], ["O", 0.2206, 0.9125, 0.6709], ["Y", 0.5565, 0.4035, 0.899], ["O", 0.1741, 0.1024, 0.9607], ["Y", 0.6629, 0.6675, 0.8026], ["O", 0.662, 0.3557, 0.6577], ["O", 0.0029, 0.4683, 0.7799], ["O", 0.8746, 0.3725, 0.981], ["O", 0.5359, 0.5317, 0.8145], ["Y", 0.2882, 0.2888, 0.8431], ["O", 0.8262, 0.0269, 0.8875], ["O", 0.2086, 0.2332, 0.9007], ["O", 0.9098, 0.1285, 0.5546], ["O", 0.9686, 0.4014, 0.5473], ["O", 0.8303, 0.2153, 0.7426], ["P", 0.6266, 0.1064, 0.5061], ["P", 0.6504, 0.6811, 0.507], ["O", 0.9381, 0.1152, 0.6295], ["O", 0.4084, 0.0993, 0.6394], ["O", 0.5115, 0.1403, 0.7877], ["O", 0.3537, 0.6581, 0.8909], ["O", 0.7545, 0.4155, 0.8801], ["Y", 0.232, 0.9538, 0.7803], ["P", 0.518, 0.4065, 0.8036], ["Y", 0.8754, 0.8964, 0.7672], ["O", 0.6248, 0.9711, 0.9524], ["O", 0.8646, 0.9044, 0.4527], ["P", 0.8075, 0.4051, 0.8373], ["O", 0.7779, 0.5036, 0.8102], ["O", 0.8526, 0.7195, 0.641], ["O", 0.9519, 0.7059, 0.7077], ["O", 0.4482, 0.3919, 0.6617], ["O", 0.2469, 0.8197, 0.8243], ["O", 0.5784, 0.5095, 0.6187], ["O", 0.5913, 0.7013, 0.6776], ["O", 0.2164, 0.4075, 0.6112], ["O", 0.3036, 0.4615, 0.5364], ["O", 0.7614, 0.552, 0.9496], ["O", 0.126, 0.7554, 0.9042], ["P", 0.5684, 0.6398, 0.7177], ["Y", 0.4031, 0.8352, 0.5441], ["O", 0.986, 0.5973, 0.9201], ["O", 0.11, 0.6729, 0.9739], ["P", 0.1165, 0.8139, 0.5202], ["O", 0.9833, 0.0798, 0.4799], ["O", 0.0148, 0.3528, 0.6185], ["O", 0.0198, 0.5622, 0.5945], ["O", 0.389, 0.3841, 0.7959], ["O", 0.4114, 0.9691, 0.8165], ["Y", 0.6814, 0.9024, 0.8813], ["P", 0.2236, 0.864, 0.6292], ["O", 0.9563, 0.0448, 0.726], ["Y", 0.0845, 0.0512, 0.6693], ["O", 0.715, 0.7483, 0.9197], ["O", 0.6324, 0.6327, 0.4626], ["O", 0.004, 0.8698, 0.5337], ["O", 0.2225, 0.1541, 0.7963], ["O", 0.8577, 0.9515, 0.5874], ["O", 0.8587, 0.8633, 0.8421], ["O", 0.8377, 0.4499, 0.6064], ["O", 0.4399, 0.8687, 0.9779], ["Y", 0.0171, 0.2368, 0.5146], ["O", 0.1129, 0.7778, 0.4771], ["Y", 0.7025, 0.1436, 0.7897], ["P", 0.9476, 0.1734, 0.7325], ["P", 0.6672, 0.6429, 0.9383], ["O", 0.4825, 0.9042, 0.9053], ["O", 0.0553, 0.6036, 0.8348], ["P", 0.4953, 0.9531, 0.9472], ["O", 0.0272, 0.978, 0.8612], ["O", 0.8906, 0.8445, 0.9767], ["O", 0.7429, 0.1448, 0.4867], ["P", 0.9013, 0.989, 0.8527], ["Y", 0.2215, 0.587, 0.5858], ["O", 0.2342, 0.2984, 0.7396], ["O", 0.3353, 0.8597, 0.6073], ["O", 0.5342, 0.2944, 0.9474], ["O", 0.3849, 0.8716, 0.4698], ["Y", 0.8752, 0.5645, 0.7453], ["O", 0.1869, 0.5481, 0.9182], ["Y", 0.4212, 0.3568, 0.7254], ["O", 0.1384, 0.9478, 0.605], ["O", 0.5885, 0.7869, 0.8419], ["O", 0.5607, 0.7376, 0.7495], ["O", 0.0693, 0.2856, 0.9534], ["Y", 0.2417, 0.0706, 0.5555], ["O", 0.8558, 0.4666, 0.6883], ["O", 0.7053, 0.9804, 0.7584], ["Y", 0.4086, 0.8061, 0.8539], ["O", 0.5531, 0.3347, 0.8401], ["O", 0.1272, 0.7142, 0.5494], ["O", 0.5745, 0.1985, 0.5312], ["P", 0.0999, 0.6524, 0.9282], ["P", 0.3204, 0.4931, 0.4923], ["O", 0.3688, 0.5352, 0.9533], ["O", 0.4235, 0.0621, 0.9524], ["Y", 0.9924, 0.7989, 0.5984], ["P", 0.0452, 0.481, 0.8221], ["P", 0.5515, 0.3872, 0.6356], ["O", 0.5486, 0.0709, 0.4715], ["O", 0.1652, 0.7441, 0.6264], ["P", 0.4717, 0.0824, 0.6792], ["O", 0.1854, 0.0888, 0.7282], ["O", 0.4132, 0.0241, 0.5565], ["P", 0.9575, 0.4504, 0.5887], ["P", 0.8604, 0.0816, 0.5951], ["O", 0.5827, 0.5826, 0.9116], ["O", 0.456, 0.4953, 0.4883], ["O", 0.0424, 0.2129, 0.7641], ["O", 0.5993, 0.0473, 0.845], ["Y", 0.8518, 0.9754, 0.5136], ["O", 0.169, 0.2136, 0.6433], ["O", 0.6536, 0.5817, 0.5358], ["Y", 0.0696, 0.7951, 0.8394], ["O", 0.4091, 0.1501, 0.8546], ["O", 0.389, 0.6492, 0.5699], ["O", 0.5571, 0.7635, 0.5179], ["P", 0.3233, 0.5484, 0.9104], ["O", 0.5779, 0.3665, 0.7658], ["P", 0.1853, 0.2235, 0.9444], ["Y", 0.8482, 0.3067, 0.6587], ["P", 0.8962, 0.7875, 0.6785], ["O", 0.358, 0.4426, 0.8868], ["Y", 0.7342, 0.5656, 0.6547], ["Y", 0.6151, 0.9014, 0.7111], ["Y", 0.9004, 0.4406, 0.9217], ["P", 0.4814, 0.0787, 0.8262], ["O", 0.6852, 0.5776, 0.7252], ["O", 0.143, 0.4058, 0.8335], ["O", 0.9192, 0.3457, 0.463], ["O", 0.1396, 0.2383, 0.5713], ["O", 0.2845, 0.2842, 0.9691], ["O", 0.2737, 0.6104, 0.4833], ["P", 0.1768, 0.1942, 0.7552], ["O", 0.2177, 0.896, 0.5277], ["Y", 0.5497, 0.1169, 0.5938]]}, "structure_after_r2scan": {"lattice_angstrom": [[11.782, 0.0, 0.0], [0.0, 11.782, 0.0], [0.0, 0.0, 33.55]], "sites_fractional": [["Ga", 0.9745, 0.9967, 0.4328], ["In", 0.255, 0.2236, 0.4487], ["Ga", 0.9811, 0.445, 0.4279], ["In", 0.2598, 0.7601, 0.4429], ["Ga", 0.4729, 0.9599, 0.4397], ["In", 0.7761, 0.256, 0.4386], ["Ga", 0.5197, 0.5339, 0.4384], ["In", 0.7749, 0.7565, 0.4377], ["As", 0.1276, 0.3453, 0.3934], ["As", 0.3842, 0.1159, 0.3977], ["As", 0.1165, 0.8767, 0.3957], ["As", 0.3844, 0.632, 0.3943], ["As", 0.6154, 0.3749, 0.4019], ["As", 0.8788, 0.1281, 0.3875], ["As", 0.6135, 0.8609, 0.3964], ["As", 0.8957, 0.6148, 0.3966], ["Ga", 0.9991, 0.2478, 0.3478], ["In", 0.2471, 0.0006, 0.3512], ["Ga", 0.0063, 0.7519, 0.3514], ["In", 0.2493, 0.4968, 0.353], ["Ga", 0.4988, 0.2484, 0.3536], ["In", 0.7396, 0.9926, 0.3514], ["Ga", 0.4999, 0.7488, 0.35], ["In", 0.7466, 0.4971, 0.3528], ["As", 0.1151, 0.125, 0.3073], ["As", 0.385, 0.375, 0.3073], ["As", 0.1151, 0.625, 0.3073], ["As", 0.385, 0.875, 0.3073], ["As", 0.6151, 0.125, 0.3073], ["As", 0.885, 0.375, 0.3073], ["As", 0.6151, 0.625, 0.3073], ["As", 0.885, 0.875, 0.3073], ["Ga", 0.0, 0.0, 0.2634], ["In", 0.25, 0.25, 0.2634], ["Ga", 0.0, 0.5, 0.2634], ["In", 0.25, 0.75, 0.2634], ["Ga", 0.5, 0.0, 0.2634], ["In", 0.75, 0.25, 0.2634], ["Ga", 0.5, 0.5, 0.2634], ["In", 0.75, 0.75, 0.2634], ["As", 0.1151, 0.375, 0.2195], ["As", 0.385, 0.125, 0.2195], ["As", 0.1151, 0.875, 0.2195], ["As", 0.385, 0.625, 0.2195], ["As", 0.6151, 0.375, 0.2195], ["As", 0.885, 0.125, 0.2195], ["As", 0.6151, 0.875, 0.2195], ["As", 0.885, 0.625, 0.2195], ["Ga", 0.0, 0.25, 0.1756], ["In", 0.25, 0.0, 0.1756], ["Ga", 0.0, 0.75, 0.1756], ["In", 0.25, 0.5, 0.1756], ["Ga", 0.5, 0.25, 0.1756], ["In", 0.75, 0.0, 0.1756], ["Ga", 0.5, 0.75, 0.1756], ["In", 0.75, 0.5, 0.1756], ["As", 0.1151, 0.125, 0.1317], ["As", 0.385, 0.375, 0.1317], ["As", 0.1151, 0.625, 0.1317], ["As", 0.385, 0.875, 0.1317], ["As", 0.6151, 0.125, 0.1317], ["As", 0.885, 0.375, 0.1317], ["As", 0.6151, 0.625, 0.1317], ["As", 0.885, 0.875, 0.1317], ["Ga", 0.9975, 0.0041, 0.0857], ["In", 0.2521, 0.2502, 0.0863], ["Ga", 0.0005, 0.5004, 0.0896], ["In", 0.2485, 0.7527, 0.0891], ["Ga", 0.5003, 0.0048, 0.0879], ["In", 0.7443, 0.252, 0.0844], ["Ga", 0.508, 0.493, 0.0883], ["In", 0.7544, 0.7455, 0.0896], ["As", 0.1134, 0.3818, 0.0438], ["As", 0.3941, 0.1333, 0.041], ["As", 0.118, 0.8762, 0.0429], ["As", 0.3857, 0.626, 0.0478], ["As", 0.5928, 0.3619, 0.041], ["As", 0.8781, 0.1184, 0.0372], ["As", 0.6246, 0.8803, 0.0486], ["As", 0.8868, 0.62, 0.0456], ["Ga", 0.9785, 0.2741, 0.0018], ["In", 0.2553, 0.0038, 0.0011], ["Ga", 0.9884, 0.7577, 0.0043], ["In", 0.2344, 0.5275, 0.0033], ["Ga", 0.424, 0.2089, 0.9701], ["In", 0.7675, 0.9509, 0.9938], ["Ga", 0.5075, 0.7526, 0.0103], ["In", 0.7502, 0.4801, 0.0097], ["O", 0.1906, 0.1682, 0.501], ["O", 0.4583, 0.5429, 0.7197], ["O", 0.0368, 0.8653, 0.7826], ["O", 0.9218, 0.4045, 0.8492], ["O", 0.9669, 0.218, 0.6934], ["P", 0.1324, 0.2949, 0.6122], ["O", 0.9654, 0.8637, 0.6598], ["O", 0.8456, 0.0406, 0.8125], ["O", 0.6554, 0.0085, 0.5312], ["O", 0.5902, 0.0429, 0.6601], ["O", 0.2723, 0.3985, 0.4634], ["O", 0.7568, 0.7451, 0.502], ["O", 0.4729, 0.1828, 0.7027], ["O", 0.8037, 0.7043, 0.7759], ["O", 0.764, 0.2752, 0.8217], ["O", 0.783, 0.8412, 0.6977], ["Y", 0.4851, 0.5091, 0.5581], ["O", 0.6103, 0.6641, 0.9821], ["O", 0.4308, 0.9745, 0.6997], ["O", 0.5135, 0.317, 0.5947], ["O", 0.7388, 0.1418, 0.602], ["O", 0.2062, 0.9094, 0.6695], ["Y", 0.5398, 0.4049, 0.8964], ["O", 0.1568, 0.0841, 0.9583], ["Y", 0.6452, 0.6519, 0.8016], ["O", 0.647, 0.3491, 0.6546], ["O", 0.9919, 0.4595, 0.7794], ["O", 0.8655, 0.3644, 0.9807], ["O", 0.5282, 0.5084, 0.8214], ["Y", 0.2813, 0.2768, 0.8438], ["O", 0.8043, 0.0139, 0.8864], ["O", 0.1903, 0.216, 0.8983], ["O", 0.9013, 0.1266, 0.5535], ["O", 0.9624, 0.3988, 0.5468], ["O", 0.8122, 0.2038, 0.7442], ["P", 0.6206, 0.1082, 0.504], ["P", 0.6439, 0.6791, 0.5063], ["O", 0.9285, 0.1092, 0.6284], ["O", 0.4044, 0.1061, 0.6364], ["O", 0.4857, 0.1278, 0.7874], ["O", 0.3277, 0.6468, 0.8889], ["O", 0.7336, 0.413, 0.877], ["Y", 0.1969, 0.9484, 0.7869], ["P", 0.4914, 0.3914, 0.8055], ["Y", 0.8529, 0.883, 0.7656], ["O", 0.6138, 0.9592, 0.95], ["O", 0.8585, 0.9043, 0.4512], ["P", 0.789, 0.3921, 0.835], ["O", 0.7664, 0.4891, 0.8066], ["O", 0.8347, 0.7145, 0.638], ["O", 0.9299, 0.6912, 0.7046], ["O", 0.4332, 0.3821, 0.6605], ["O", 0.2174, 0.8143, 0.8297], ["O", 0.561, 0.5073, 0.619], ["O", 0.5745, 0.6912, 0.6768], ["O", 0.202, 0.4028, 0.6105], ["O", 0.296, 0.4617, 0.5354], ["O", 0.7383, 0.5344, 0.948], ["O", 0.0936, 0.7416, 0.9062], ["P", 0.5539, 0.627, 0.7165], ["Y", 0.3952, 0.8333, 0.5432], ["O", 0.9635, 0.5801, 0.9267], ["O", 0.1053, 0.6556, 0.9751], ["P", 0.1054, 0.8093, 0.5193], ["O", 0.9759, 0.0795, 0.4793], ["O", 0.0016, 0.3458, 0.6179], ["O", 0.0079, 0.5572, 0.5953], ["O", 0.3648, 0.3873, 0.7931], ["O", 0.3913, 0.9474, 0.8117], ["Y", 0.6616, 0.8855, 0.8796], ["P", 0.2089, 0.8638, 0.6275], ["O", 0.9384, 0.0352, 0.7262], ["Y", 0.0684, 0.0441, 0.6697], ["O", 0.7057, 0.7347, 0.9191], ["O", 0.6293, 0.6305, 0.4618], ["O", 0.9939, 0.8679, 0.5324], ["O", 0.2022, 0.1504, 0.7972], ["O", 0.8435, 0.9506, 0.5856], ["O", 0.8365, 0.8498, 0.8415], ["O", 0.8257, 0.4436, 0.6047], ["O", 0.4305, 0.8626, 0.9784], ["Y", 0.0127, 0.2343, 0.5144], ["O", 0.1031, 0.776, 0.4759], ["Y", 0.6776, 0.1287, 0.7874], ["P", 0.9284, 0.1637, 0.7325], ["P", 0.6511, 0.6343, 0.939], ["O", 0.4658, 0.8897, 0.9052], ["O", 0.0334, 0.5858, 0.8379], ["P", 0.4841, 0.9432, 0.9461], ["O", 0.0049, 0.9674, 0.8588], ["O", 0.8868, 0.8386, 0.9769], ["O", 0.7377, 0.1441, 0.4849], ["P", 0.8783, 0.9765, 0.8514], ["Y", 0.208, 0.5839, 0.5854], ["O", 0.2204, 0.2844, 0.7377], ["O", 0.3197, 0.8677, 0.605], ["O", 0.5221, 0.2922, 0.9441], ["O", 0.3779, 0.8705, 0.4691], ["Y", 0.8605, 0.5501, 0.744], ["O", 0.1623, 0.5344, 0.9156], ["Y", 0.4082, 0.3438, 0.7245], ["O", 0.1204, 0.9454, 0.6043], ["O", 0.5683, 0.7687, 0.8412], ["O", 0.5458, 0.7227, 0.7488], ["O", 0.0589, 0.2722, 0.9528], ["Y", 0.2348, 0.0644, 0.5564], ["O", 0.8399, 0.4525, 0.6869], ["O", 0.6825, 0.9676, 0.7559], ["Y", 0.3868, 0.7939, 0.8536], ["O", 0.4983, 0.3114, 0.8425], ["O", 0.111, 0.7072, 0.5476], ["O", 0.5675, 0.2023, 0.5278], ["P", 0.0788, 0.6354, 0.9292], ["P", 0.313, 0.4915, 0.4913], ["O", 0.3394, 0.5367, 0.9541], ["O", 0.415, 0.0535, 0.951], ["Y", 0.9781, 0.7952, 0.5969], ["P", 0.0301, 0.4653, 0.8223], ["P", 0.5352, 0.3826, 0.6338], ["O", 0.5443, 0.0708, 0.4693], ["O", 0.1542, 0.7428, 0.6239], ["P", 0.4683, 0.0786, 0.6754], ["O", 0.1664, 0.0758, 0.7301], ["O", 0.4074, 0.0224, 0.5541], ["P", 0.947, 0.4453, 0.5883], ["P", 0.8509, 0.08, 0.5936], ["O", 0.5562, 0.5828, 0.9146], ["O", 0.4484, 0.4968, 0.4875], ["O", 0.0251, 0.2055, 0.7632], ["O", 0.5757, 0.0261, 0.8422], ["Y", 0.8436, 0.9756, 0.5124], ["O", 0.1537, 0.2096, 0.6444], ["O", 0.6464, 0.58, 0.5353], ["Y", 0.0405, 0.7783, 0.8407], ["O", 0.3806, 0.1185, 0.8539], ["O", 0.3752, 0.651, 0.569], ["O", 0.548, 0.7594, 0.5163], ["P", 0.2997, 0.5395, 0.9105], ["O", 0.5584, 0.3494, 0.7695], ["P", 0.1715, 0.2062, 0.9423], ["Y", 0.8317, 0.2945, 0.6553], ["P", 0.8785, 0.7777, 0.6765], ["O", 0.3393, 0.4328, 0.8891], ["Y", 0.723, 0.5552, 0.6536], ["Y", 0.5959, 0.8874, 0.7079], ["Y", 0.8792, 0.4241, 0.9204], ["P", 0.457, 0.0574, 0.8241], ["O", 0.6705, 0.5643, 0.7231], ["O", 0.129, 0.3919, 0.8334], ["O", 0.9176, 0.3457, 0.4626], ["O", 0.1299, 0.2307, 0.5719], ["O", 0.2721, 0.2615, 0.9661], ["O", 0.2634, 0.6065, 0.481], ["P", 0.1598, 0.185, 0.7553], ["O", 0.2081, 0.8889, 0.5275], ["Y", 0.5428, 0.1188, 0.5903]]}, "definitions": "The barrier for holes is the channel's valence edge less the insulator's, and that for electrons is the insulator's conduction edge less the channel's. By our own rule, the glass's valence edge passes over one filled level for every 20 anions, which in oxides usually puts it 0.2 to 0.7 eV under the highest, and with nitrogen can put it further. Its conduction edge passes over up to as many empty levels that are spread over fewer than ten atoms.", "run_times": ["r²SCAN and HSE06 on the channel's crystal in our DFT code (8 atoms): 279 s on 16 vCPUs (AMD EPYC).", "melt, quench and vibrations of the glass with PET-MAD, 6 runs (102 atoms): 1,425 to 1,885 s each on 4 vCPUs (Intel Xeon).", "r²SCAN relaxation of the glass in our DFT code, 6 runs (102 atoms): 264 to 601 s each on 16 vCPUs (AMD EPYC, Intel Xeon).", "levels of the glass in our DFT code, once with HSE06 and twice with dielectric-dependent PBE0, 6 runs (102 atoms): 169 to 308 s each on 16 vCPUs (AMD EPYC).", "melt and quench of the insulator on the channel with PET-MAD, 10 runs (244 atoms): 565 to 1,454 s each on 16 vCPUs (AMD EPYC, Intel Xeon).", "r²SCAN relaxation of the stack in our DFT code, 10 runs (244 atoms): 265 to 715 s each on 16 vCPUs (AMD EPYC, Intel Xeon)."]}